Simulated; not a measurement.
{"formula": "Y2AgF7", "space_group": "R-3m", "property": "refractive index and optical absorption", "method": {"name": "r²SCAN by independent particles, moved to HSE06's gap, without excitons, local fields, phonons or spin–orbit coupling", "program": "dft", "known_error": "In our tests on 54 crystals with direct gaps over 1.2 eV, it missed the refractive index measured below the gap by 3% on average, while Abbe numbers were about a quarter too high, and absorption near the edge was often only half the measured."}, "notes": ["The onsets rest on HSE06's gap, which is too narrow in such halides, and leave out excitons, which lower a real edge and so take back part of that error. In our tests on five, that gap lay from 1.5 eV under the measured edge of absorption to 0.3 above it.", "The remaining notes are on the crystal's structure and ground state.", "r²SCAN puts Cu's and Ag's filled d levels too high, so such a compound's gap is typically 1 to 2 eV too narrow, and can close."], "caution": "Some of these results are doubtful; see the notes after them.", "structure": {"cell": {"a": 3.937, "c": 32.615}, "sites": [["Ag", "3a", 0, 0, 0], ["Y", "6c", 0, 0, 0.4331], ["F", "3b", 0, 0, 0.5], ["F", "6c", 0, 0, 0.0848], ["F", "6c", 0, 0, 0.2194], ["F", "6c", 0, 0, 0.3672]], "relaxed_in": "r²SCAN", "starting_structure": "a calculated one, made by putting other elements into a structure from the Materials Project or the Crystallography Open Database and relaxing it with the learned potential PET-OMat"}, "values": {"refractive_index_at_long_wavelengths": 1.53, "electronic_permittivity": 2.35, "refractive_index_at_589_nm": 1.54, "refractive_index_at_589_nm_by_polarisation": {"across c": 1.54, "along c": 1.56}, "birefringence_at_long_wavelengths": 0.023, "birefringence_at_589_nm": 0.024, "abbe_number": 78, "onset_of_direct_absorption_at_1_per_μm_eV": 5.95, "onset_above_band_gap_eV": 1.25, "onset_of_direct_absorption_at_10_per_μm_eV": 7.39, "direct_absorption_at_589_nm_per_μm": 0, "efficiency_of_an_ideal_solar_cell_0.5_μm_thick_by_direct_absorption_percent": 0.0}, "ground_state": {"method": "r²SCAN", "program": "dft", "energy_above_hull_meV_per_atom": 64, "magnetic_order": "none"}, "notes_on_the_results": {"notes": ["Every transition is moved up by 1.57 eV, which makes the least direct gap 4.70 eV, as in HSE06. That is also its band gap.", "The transition across r²SCAN's least direct gap, at Γ, is forbidden or nearly so: its Kane energy 2|p|²/m is under 0.01 eV. No transition at that point up to 3.0 eV higher has a mean Kane energy of 1 eV.", "Direct absorption that is under 1 per μm, but can still matter in a thick piece, begins at the least direct gap of 4.70 eV.", "Some polarisation reaches 1 per μm at 5.55 eV, and at 7.15 eV all of them do, a spread of 1.59 eV. By axis, it is first reached at 5.55 eV across c and 7.15 eV along c.", "Up to 12 eV, the mean ε₂, smoothed, has peaks of 0.37 at 7.4 eV and 2.8 at 11.4 eV.", "Spin–orbit coupling, which is left out, narrows the least direct gap by 0.14 eV, and may move the onsets by as much."]}, "run_times": {"this_property": ["HSE06 single point with band energies (10 atoms, 49 k-points, bands at 3 k-points): 12 s on 16 vCPUs (AMD EPYC).", "r²SCAN single point with independent-particle optics, 2 runs (10 atoms, 121 k-points): 8 s (1 k-point for the optics, 27 empty bands) and 1.8 min (42 empty bands) on 4 vCPUs (AMD EPYC).", "Together these used 11 vCPU-minutes."]}}